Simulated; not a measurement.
{"formula": "In6Ga5Sn", "space_group": "C2/m", "property": "plasma frequency and Fermi velocity", "method": {"name": "r²SCAN", "program": "The DFT code and BoltzTraP2 26.3.1", "known_error": "In our tests on 28 metals, its plasma frequencies missed the measured ones by 13% in the median and were mostly too high, most of all in the magnets Fe and FeSn, at 1.7 and 2.6 times the measured."}, "notes": ["BoltzTraP2 interpolated the bands from 13142 irreducible k-points. The sums over the Fermi surface are at 300 K, without spin–orbit coupling. The plasma frequency is Drude's, unscreened. All electrons are taken to have one mean free path λ, which isn't calculated. Correlations that make electrons heavier are left out.", "The remaining notes are on the crystal's structure and ground state.", "r²SCAN puts grey tin, the reference for Sn, about 0.1 eV per atom too far below white tin, the metal (against the real difference in Mehl et al., arXiv:2010.07168). So a metal's formation energy can be about 0.1 eV too high for each Sn atom, as our fit to measured intermetallics also finds, with a wide scatter. That changes its energy above the hull only where elemental Sn is a competing phase."], "values": {"plasma_frequency_eV": 7.26, "rms_fermi_velocity_1e5_m_per_s": 10.7, "resistivity_times_mean_free_path_1e-16_ohm_m2": 10.7, "lowest_plasma_frequency_eV": 6.73, "highest_plasma_frequency_eV": 7.62, "resistivity_times_mean_free_path_along_best_axis_1e-16_ohm_m2": 9.85, "resistivity_times_mean_free_path_along_worst_axis_1e-16_ohm_m2": 12.4}, "structure": {"cell": {"a": 6.486, "b": 10.788, "c": 8.28, "beta": 103.45}, "sites": [["In", "4i", 0.1943, 0, 0.7208], ["In", "8j", 0.2243, 0.1818, 0.2221], ["Ga", "2a", 0, 0, 0], ["Ga", "4g", 0, 0.3759, 0], ["Ga", "4h", 0, 0.2032, 0.5], ["Sn", "2d", 0, 0.5, 0.5]], "relaxed_in": "r²SCAN", "starting_structure": "a calculated one from the Alexandria database"}, "ground_state": {"method": "r²SCAN", "program": "dft", "energy_above_hull_meV_per_atom": 86, "magnetic_order": "none"}, "notes_on_the_results": {"notes": ["The plasma frequency is 7.62 eV at 10° from the normal to the bc plane, 7.39 along b and 6.73 at 10° from c, with a root mean square of 7.26. On their own k-mesh, these sums have 0.42 states per eV and atom at the Fermi level.", "The resistivity times λ is 9.85 × 10⁻¹⁶ Ω m² at 9° from the normal to the bc plane, 10.2 along b and 12.4 at 9° from c, with a harmonic mean of 10.7."]}, "run_times": {"this_property": ["r²SCAN single point with band energies, 19 runs (12 atoms, 160 k-points): from 11 s (bands at 77 k-points) to 87 s (bands at 1,878 k-points) on 16 vCPUs (AMD EPYC), summing to 18 min.", "BoltzTraP2, band interpolation and Boltzmann transport, 4 runs (12 atoms): from 13 s (7 bands, 77 irreducible k-points) to 34 s (8 bands, 1,628 irreducible k-points) on 4 vCPUs (AMD EPYC), summing to 80 s.", "BoltzTraP2, band interpolation and Boltzmann transport, 2 runs (12 atoms, 8 bands): 52 s (4,337 irreducible k-points) and 8.6 min (13,142 irreducible k-points) on 32 vCPUs.", "Together these used 9.9 vCPU-hours."]}}